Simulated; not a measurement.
{"material": "amorphous SiO₂/largely crystalline HfO₂ with an oxide layer of 50% Dy and 50% Sm", "family": "dipole layers between amorphous silica and largely crystalline hafnia", "design": {"dopant": "Dy", "codopant": "Sm", "share": 50}, "added_cations_1e14_per_cm2": {"Dy": 3.63, "Sm": 3.63}, "method": "Learned potentials made this structure. NEP89 quenched the two films, and PET-MAD relaxed them, and then, with every mass set to 25 u, melted the middle of the stack at 5000 K, held it at 3200 K for 4.5 ps, cooled it to 1400 K in 9 ps and then to 100 K, and relaxed it. r²SCAN in our DFT code at 500 eV (PAW, Γ point, dipole correction) then relaxed it for up to 12 steps, towards 0.12 eV/Å. Atoms tagged 0 stayed where the potentials put them, and those tagged 2 moved as one body. The undoped stacks' and crystalline oxides' values were calculated beforehand in our DFT code, with the same PAW files. A threshold shift is the vacuum step of a blank, which is the same stack with a layer of HfO₂, less this stack's. The learned potential is poor for open 4f shells, so it melted Y in place of Dy, and only the DFT relaxation tells the two apart. There Dy is trivalent, with its 4f electrons held in the core, so their levels are left out of the gap. The learned potential is poor for open 4f shells, so it melted Y in place of Sm, and only the DFT relaxation tells the two apart. There Sm is trivalent, with its 4f electrons held in the core, so their levels are left out of the gap.", "check_against_measurements": "This method missed its check: for six elements, differences between mean shifts were 0.32 V off, where 0.25 was allowed and predicting no change gives 0.44. That supports a large change's direction, and not its size. The other quantities are unchecked. Measured with Dy alone, in other stacks: about −0.25 V from a 1 nm cap, of which an unknown share reached the interface (Van Elshocht et al., Journal of Vacuum Science and Technology B 27, 209, 2009). No measured shift was compared for Sm.", "limits": "There is no silicon channel, gate metal or fixed charge, and the layer was put at the interface by hand. The potentials have no explicit long-range electrostatics. PET-MAD's energies favour large dipoles more than r²SCAN's do, so it probably exaggerates differences between layers. The slab's free faces can set its gap. The melt's height is fixed by an assumed volume for each oxide, which the added thickness mostly repeats.", "note": "This is one small glass. Its step scatters from glass to glass by 0.6 to 1.2 V, depending on the layer, so only the mean of many is a prediction. A state's shares are as our DFT code divides it among the atoms, and another division would give other shares.", "caution": "Some of these results are doubtful; see the notes after them.", "zero_of_the_shifts": "The blank only adds HfO₂ to HfO₂, which should shift nothing, yet its vacuum step lies 0.26 ± 0.05 V from that of the stack with no layer, for an unknown cause. So the zero of these shifts is unsure by about that much, and those from the blank were mostly more negative than the measured ones.", "threshold_shift_of_all_cells_V": {"mean": -0.524, "standard_error": 0.077, "cells": 128, "mean_from_the_stack_with_no_layer": -0.259}, "r2SCAN": {"vacuum_step_hafnia_less_silica_eV": -1.776, "slab_gap_eV": 4.397, "highest_filled_state_shares": {"O": 0.94, "Si": 0.03, "Hf": 0.0, "Sm": 0.01, "Dy": 0.01}, "lowest_empty_state_shares": {"O": 0.4, "Si": 0.0, "Hf": 0.6, "Sm": 0.0, "Dy": 0.0}, "threshold_shift_V": 0.811, "largest_force_left_eV_per_angstrom": 0.059, "dopants": {"Dy": {"effective_coordination_number": 5.36, "oxygen_bond_angstrom": 2.25, "share_of_its_oxygens_on_Si": 0.52, "share_of_its_oxygens_on_Hf": 0.57}, "Sm": {"effective_coordination_number": 5.84, "oxygen_bond_angstrom": 2.373, "share_of_its_oxygens_on_Si": 0.53, "share_of_its_oxygens_on_Hf": 0.53}}, "Si_O_Si_bridges": 40, "oxygens_on_one_Si": 16, "O_O_bonds": 0}, "HSE06_on_that_structure": {"vacuum_step_hafnia_less_silica_eV": -1.91, "slab_gap_eV": 5.463}, "structure_from_the_learned_potentials": {"cell_angstrom": [10.5, 10.5, 29.0], "elements": "O Si Si Si O O O Si O O O O O O O Si O O Si Si O O Si O O Si O O Si O Si O Si O Si O O O Si O O O O O Si Si O O O Si O O O O Si O O Si O O O O O Si O Si O Si Si Si O O O O Hf O O O Hf Hf O Hf O Hf Hf O O Hf O O O O Hf O O O O Hf Hf O O O Hf O O Hf O O O O Hf O Hf Hf O O Hf Hf Hf O O O O O O O O O Hf O O Hf Hf Hf Hf O O O O Hf O O O O O O O Sm O Dy O O O Sm O O Sm O Dy Dy O Sm O Dy", "tags": "00010101100101010011101101110001011110000001000010010101011110101100010112121211111222221212111212222222112122211212121121221211112122121122211111111111111111111111", "positions_angstrom": [[7.743, 0.365, 5.588], [9.655, 6.299, 8.207], [7.18, 1.645, 6.463], [9.94, 7.409, 11.028], [1.966, 5.513, 5.79], [2.651, 3.858, 9.762], [10.245, 7.582, 7.422], [1.96, 9.231, 10.33], [1.853, 3.988, 12.535], [6.762, 8.245, 5.394], [7.498, 1.3, 8.041], [2.654, 7.645, 13.29], [8.402, 5.485, 7.556], [8.102, 7.39, 16.465], [0.429, 5.288, 8.129], [3.093, 2.262, 15.942], [3.124, 0.401, 6.815], [3.268, 7.054, 7.553], [2.938, 4.023, 11.35], [5.447, 3.866, 12.586], [4.132, 9.656, 13.623], [9.973, 4.476, 5.837], [3.844, 8.465, 12.546], [5.138, 7.529, 12.192], [5.882, 6.712, 7.381], [9.356, 5.876, 13.676], [4.799, 4.443, 13.991], [7.119, 10.085, 10.176], [1.796, 0.036, 7.685], [5.55, 1.588, 6.264], [4.544, 6.226, 8.139], [0.887, 8.037, 10.644], [3.195, 3.532, 8.231], [9.332, 6.637, 9.741], [4.944, 6.228, 11.251], [2.042, 1.013, 15.875], [10.493, 5.888, 14.88], [1.057, 1.199, 8.579], [6.973, 10.341, 8.59], [4.412, 6.795, 5.254], [4.245, 4.676, 7.757], [9.366, 8.758, 5.403], [4.045, 2.17, 8.34], [6.69, 2.896, 13.004], [7.913, 9.271, 5.983], [8.308, 4.665, 6.159], [7.144, 5.593, 5.356], [2.264, 9.379, 8.73], [10.354, 2.35, 10.847], [2.872, 6.86, 5.975], [5.365, 10.351, 8.232], [4.867, 6.525, 9.682], [7.734, 9.245, 7.632], [3.35, 8.956, 11.086], [6.051, 6.814, 5.769], [9.564, 0.042, 9.927], [7.751, 3.126, 6.133], [8.503, 10.04, 11.064], [2.304, 3.708, 15.82], [2.226, 7.316, 15.812], [8.86, 8.516, 11.469], [1.903, 3.441, 7.219], [10.038, 6.381, 12.29], [0.908, 4.65, 6.696], [6.033, 5.093, 11.644], [7.245, 7.641, 15.094], [0.64, 10.018, 6.714], [0.274, 8.526, 6.222], [4.538, 0.976, 7.382], [0.345, 1.061, 10.061], [1.712, 7.989, 5.585], [8.487, 0.405, 12.426], [1.114, 2.18, 18.038], [2.274, 5.779, 21.924], [10.339, 2.203, 19.595], [10.247, 2.284, 21.718], [3.739, 0.384, 19.323], [2.275, 9.28, 21.927], [4.857, 2.214, 19.542], [4.721, 5.736, 19.58], [3.586, 2.367, 17.573], [10.383, 5.897, 19.532], [4.438, 1.83, 15.171], [3.741, 9.278, 23.324], [6.405, 0.535, 22.223], [7.52, 2.286, 21.925], [4.993, 5.784, 21.74], [6.405, 7.533, 22.223], [7.047, 0.978, 15.934], [5.036, 0.532, 23.697], [5.647, 7.61, 15.41], [7.851, 4.035, 23.741], [10.185, 9.316, 19.502], [7.727, 4.189, 16.344], [0.901, 4.085, 20.0], [7.518, 9.285, 21.928], [3.605, 3.859, 19.738], [3.741, 2.278, 23.325], [8.998, 2.283, 23.305], [10.29, 7.534, 23.672], [7.849, 0.536, 23.74], [10.246, 5.782, 21.718], [3.74, 5.778, 23.322], [4.992, 9.284, 21.741], [8.146, 9.127, 19.314], [8.924, 0.037, 15.149], [2.593, 7.528, 23.741], [6.207, 7.489, 20.118], [2.593, 4.028, 23.74], [5.036, 7.53, 23.698], [1.161, 0.528, 22.206], [0.606, 5.275, 17.684], [2.217, 0.371, 17.941], [1.161, 4.028, 22.203], [6.171, 0.546, 20.075], [2.592, 0.528, 23.746], [7.377, 4.125, 18.337], [8.998, 5.782, 23.305], [2.237, 4.012, 18.159], [6.122, 4.04, 20.05], [10.291, 4.03, 23.673], [3.878, 7.678, 19.18], [10.288, 0.533, 23.673], [5.036, 4.032, 23.699], [6.093, 9.29, 17.87], [4.994, 2.285, 21.742], [1.02, 0.46, 19.99], [0.833, 7.572, 20.163], [5.002, 9.256, 19.645], [3.573, 9.629, 16.663], [2.275, 2.277, 21.927], [7.595, 7.407, 18.468], [1.16, 7.529, 22.203], [8.996, 9.283, 23.305], [7.512, 0.384, 18.231], [7.52, 5.784, 21.926], [9.155, 3.225, 18.316], [8.974, 0.81, 19.589], [7.851, 7.533, 23.74], [6.405, 4.034, 22.224], [10.246, 9.283, 21.718], [9.082, 10.381, 17.096], [1.004, 9.334, 17.878], [9.046, 4.306, 13.727], [4.276, 3.128, 11.709], [3.475, 5.596, 11.647], [8.393, 5.646, 19.306], [9.865, 3.754, 15.924], [6.374, 2.283, 18.172], [6.328, 2.984, 15.183], [10.471, 9.221, 14.968], [9.501, 1.913, 14.708], [1.413, 0.144, 10.933], [2.162, 9.362, 14.831], [7.982, 6.693, 13.999], [6.087, 5.88, 18.066], [2.562, 5.483, 13.978], [3.499, 5.506, 17.88], [0.108, 7.499, 16.455], [9.008, 2.51, 12.522], [7.421, 9.206, 14.65], [4.044, 7.41, 16.938], [9.686, 7.515, 18.42], [5.42, 10.101, 15.402]]}, "structure_after_r2SCAN": {"cell_angstrom": [10.5, 10.5, 29.0], "elements": "O Si Si Si O O O Si O O O O O O O Si O O Si Si O O Si O O Si O O Si O Si O Si O Si O O O Si O O O O O Si Si O O O Si O O O O Si O O Si O O O O O Si O Si O Si Si Si O O O O Hf O O O Hf Hf O Hf O Hf Hf O O Hf O O O O Hf O O O O Hf Hf O O O Hf O O Hf O O O O Hf O Hf Hf O O Hf Hf Hf O O O O O O O O O Hf O O Hf Hf Hf Hf O O O O Hf O O O O O O O Sm O Dy O O O Sm O O Sm O Dy Dy O Sm O Dy", "tags": "00010101100101010011101101110001011110000001000010010101011110101100010112121211111222221212111212222222112122211212121121221211112122121122211111111111111111111111", "positions_angstrom": [[7.743, 0.365, 5.588], [9.655, 6.299, 8.207], [7.18, 1.645, 6.463], [10.03, 7.409, 10.989], [1.966, 5.513, 5.79], [2.652, 3.859, 9.746], [10.245, 7.582, 7.422], [2.044, 9.226, 10.319], [1.91, 3.929, 12.495], [6.762, 8.245, 5.394], [7.498, 1.3, 8.041], [2.838, 7.735, 13.116], [8.402, 5.485, 7.556], [8.2, 7.404, 16.21], [0.429, 5.288, 8.129], [3.282, 2.317, 15.754], [3.124, 0.401, 6.815], [3.268, 7.054, 7.553], [2.99, 3.97, 11.32], [5.541, 3.794, 12.448], [4.364, 9.738, 13.392], [9.973, 4.476, 5.837], [4.054, 8.51, 12.381], [5.297, 7.497, 12.084], [5.882, 6.712, 7.381], [9.455, 5.842, 13.543], [4.985, 4.395, 13.87], [7.171, 10.08, 10.176], [1.796, 0.036, 7.685], [5.55, 1.588, 6.264], [4.544, 6.226, 8.139], [0.981, 8.031, 10.637], [3.195, 3.532, 8.231], [9.351, 6.656, 9.732], [5.031, 6.176, 11.196], [2.178, 1.125, 15.666], [10.59, 5.891, 14.739], [1.057, 1.199, 8.579], [6.973, 10.341, 8.59], [4.412, 6.795, 5.254], [4.245, 4.676, 7.757], [9.366, 8.758, 5.403], [4.045, 2.17, 8.34], [6.79, 2.816, 12.819], [7.913, 9.271, 5.983], [8.308, 4.665, 6.159], [7.144, 5.593, 5.356], [2.264, 9.379, 8.73], [10.463, 2.361, 10.804], [2.872, 6.86, 5.975], [5.365, 10.351, 8.232], [4.868, 6.538, 9.661], [7.734, 9.245, 7.632], [3.503, 8.979, 10.938], [6.051, 6.814, 5.769], [9.624, 0.035, 9.943], [7.751, 3.126, 6.133], [8.559, 10.009, 11.055], [2.508, 3.77, 15.666], [2.266, 7.422, 15.611], [8.953, 8.502, 11.47], [1.903, 3.441, 7.219], [10.202, 6.338, 12.194], [0.908, 4.65, 6.696], [6.114, 5.016, 11.494], [7.328, 7.628, 14.841], [0.64, 10.018, 6.714], [0.274, 8.526, 6.222], [4.538, 0.976, 7.382], [0.412, 1.04, 10.067], [1.712, 7.989, 5.585], [8.58, 0.368, 12.43], [1.25, 2.242, 17.772], [2.473, 5.807, 21.668], [10.531, 2.235, 19.355], [10.446, 2.312, 21.461], [3.934, 0.414, 19.104], [2.474, 9.308, 21.671], [5.058, 2.239, 19.287], [4.908, 5.77, 19.357], [3.752, 2.386, 17.39], [10.562, 5.938, 19.274], [4.625, 1.841, 15.015], [3.939, 9.306, 23.068], [6.604, 0.563, 21.966], [7.719, 2.315, 21.669], [5.191, 5.813, 21.484], [6.604, 7.561, 21.967], [7.218, 0.995, 15.691], [5.234, 0.56, 23.441], [5.739, 7.569, 15.132], [8.05, 4.063, 23.485], [10.346, 9.351, 19.234], [7.909, 4.227, 16.153], [1.102, 4.112, 19.771], [7.716, 9.313, 21.671], [3.807, 3.877, 19.537], [3.939, 2.306, 23.068], [9.196, 2.312, 23.049], [10.488, 7.562, 23.416], [8.048, 0.564, 23.484], [10.444, 5.811, 21.461], [3.938, 5.807, 23.066], [5.191, 9.312, 21.485], [8.29, 9.161, 19.078], [8.998, 0.01, 14.777], [2.791, 7.556, 23.484], [6.4, 7.519, 19.87], [2.791, 4.057, 23.484], [5.234, 7.558, 23.441], [1.359, 0.557, 21.949], [0.813, 5.317, 17.48], [2.393, 0.419, 17.725], [1.359, 4.056, 21.946], [6.384, 0.58, 19.813], [2.791, 0.556, 23.489], [7.552, 4.17, 18.11], [9.196, 5.81, 23.049], [2.422, 4.049, 17.982], [6.317, 4.061, 19.816], [10.49, 4.058, 23.417], [4.05, 7.718, 19.031], [10.487, 0.561, 23.417], [5.234, 4.06, 23.442], [6.232, 9.296, 17.59], [5.192, 2.313, 21.485], [1.225, 0.497, 19.74], [1.026, 7.605, 19.899], [5.196, 9.297, 19.407], [3.699, 9.741, 16.469], [2.474, 2.305, 21.67], [7.756, 7.44, 18.214], [1.358, 7.558, 21.946], [9.195, 9.311, 23.049], [7.687, 0.373, 17.904], [7.718, 5.812, 21.669], [9.333, 3.293, 18.15], [9.222, 0.804, 19.178], [8.049, 7.561, 23.483], [6.604, 4.062, 21.967], [10.444, 9.311, 21.461], [9.15, 10.187, 16.741], [1.126, 9.426, 17.588], [9.113, 4.287, 13.6], [4.333, 3.067, 11.622], [3.57, 5.539, 11.625], [8.571, 5.696, 19.058], [10.126, 3.705, 15.791], [6.55, 2.322, 17.891], [6.518, 3.022, 15.009], [10.53, 9.213, 14.608], [9.668, 1.883, 14.482], [1.487, 0.13, 10.947], [2.247, 9.504, 14.557], [8.08, 6.676, 13.768], [6.249, 5.907, 17.834], [2.617, 5.559, 13.884], [3.656, 5.544, 17.708], [0.157, 7.625, 16.188], [9.071, 2.522, 12.395], [7.471, 9.186, 14.381], [4.166, 7.471, 16.723], [9.84, 7.564, 18.187], [5.558, 10.147, 15.192]]}, "notes_on_the_results": {"known_limit": "Where our DFT code holds a lanthanide's 4f shell in the core, it uses pslibrary's PAW files with an added f projector. That projector was set by agreement with VASP, so a repeat in VASP isn't wholly independent. "}, "run_times": ["melt and quench of 2 cells with the learned potential PET-MAD, 64 runs (164 atoms): 3,714 to 6,602 s each on 4 vCPUs (AMD EPYC).", "r²SCAN relaxation in our DFT code, 128 runs (164 atoms): 125 to 1,239 s each on 16 vCPUs (AMD EPYC, Intel Xeon).", "HSE06 single point in our DFT code, 4 runs (164 atoms): 522 to 854 s each on 16 vCPUs (AMD EPYC, Intel Xeon)."]}